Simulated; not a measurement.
{"formula": "CdAl4Sb4S", "space_group": "R3m", "property": "orbital make-up of the electronic states", "method": {"name": "r²SCAN+rVV10, with Löwdin's projections of the states", "program": "our DFT code", "known_error": "In our tests on 61 crystals, our DFT code and VASP agreed within 0.05 eV on a centre and 1 point on a share nine times in ten, but another choice of orbitals often changes a share by 10 to 60% of itself, and typically moves a centre by 0.1 eV, or by 0.3 for an early metal's d and 0.7 for a metal's p."}, "notes": ["Our DFT code projects the states on free atoms' orbitals, made orthogonal by Löwdin's method, and our own script averages over energy, so counts and shares are approximate.", "A shell's centre is the mean energy of the middle 80% of its filled states, over all its element's atoms, and its marks are the means around their 10% and 90% points. Its count includes its share of the bonds, so a formally empty shell has one too.", "In our tests against measurement (in arXiv:1505.05245 and arXiv:2007.11150), r²SCAN put the d states of Zn and Cd 1.6 to 3.2 eV too high.", "Energies are from the valence-band top, and states are counted down to −17 eV. A shell may have gaps between its marks, so its centre is a mean and needn't be a level. Weight in a distant band can pull a mark far out, and the centre too.", "The shares of the highest filled and the lowest empty state are means over any states that are degenerate with them. Those within 0.3 eV can differ, since a flatter band nearby can outweigh that state.", "These states are calculated without spin–orbit coupling, which would split Sb 5p.", "The remaining notes are on the crystal's structure and ground state.", "Without spin–orbit coupling, a narrow gap in r²SCAN+rVV10 of a compound of Sb, Te, Hg or Tl can be too wide as well as too narrow.", "With spin–orbit coupling a gap in r²SCAN+rVV10 is usually too narrow, so it needn't be nearer the real one than the gap without."], "caution": "Some of these results are doubtful; see the notes after them.", "structure": {"cell": {"a": 4.325, "c": 52.529}, "sites": [["Cd", "3a", 0, 0, 0], ["Al", "3a", 0, 0, 0.1961], ["Al", "3a", 0, 0, 0.3936], ["Al", "3a", 0, 0, 0.5973], ["Al", "3a", 0, 0, 0.7948], ["Sb", "3a", 0, 0, 0.1452], ["Sb", "3a", 0, 0, 0.5465], ["Sb", "3a", 0, 0, 0.744], ["Sb", "3a", 0, 0, 0.9475], ["S", "3a", 0, 0, 0.3504]], "relaxed_in": "r²SCAN+rVV10", "starting_structure": "a calculated one, made by putting other elements into a structure from the Materials Project or the Crystallography Open Database and relaxing it with the learned potential PET-OMat"}, "values": {"filled_shells": {"Cd 4d": {"electrons_per_atom": 10.0, "centre_eV": -8.88, "lower_mark_eV": -9.2, "upper_mark_eV": -8.6}, "Al 3p": {"electrons_per_atom": 1.9, "centre_eV": null, "lower_mark_eV": null, "upper_mark_eV": -1.1}, "Sb 5s": {"electrons_per_atom": 1.4, "centre_eV": -9.42, "lower_mark_eV": -10.4, "upper_mark_eV": -5.9}, "Sb 5p": {"electrons_per_atom": 3.7, "centre_eV": -2.5, "lower_mark_eV": -5.2, "upper_mark_eV": -0.9}, "S 3p": {"electrons_per_atom": 5.0, "centre_eV": -3.72, "lower_mark_eV": -5.9, "upper_mark_eV": -2.0}}, "shares_within_0.3_eV_of_the_valence_band_top_percent": {"Sb 5p": 79, "Al 3p": 17, "S 3p": 1, "the rest": 3}, "shares_within_0.3_eV_of_the_conduction_band_bottom_percent": {"Al 3p": 15, "Sb 5p": 14, "Sb 5s": 5, "S 3p": 4, "the rest": 62}, "shares_of_the_highest_filled_state_percent": {"Sb 5p": 82, "Al 3p": 15, "S 3p": 1, "the rest": 2}, "shares_of_the_lowest_empty_state_percent": {"Al 3p": 14, "Sb 5p": 10, "Sb 5s": 7, "S 3p": 2, "the rest": 67}}, "ground_state": {"method": "r²SCAN+rVV10", "program": "our DFT code", "energy_above_hull_meV_per_atom": 17, "magnetic_order": "none"}, "notes_on_the_results": {"notes": ["Part of Al 3p lies far down, among the s bands, which pull its lower mark down to −9.8 eV, and can pull its centre too, which comes out at −3.91 eV, so neither is given as a value.", "The rest of the states lies in shells that aren't named, such as most elements' outer s, or in no orbital, as between the atoms. At the conduction-band bottom it is so large that the named shells are a poor description. Most metals' empty p shells aren't projected on, so their neighbours' counts and shares take in part of that weight."]}, "run_times": {"this_property": ["Our DFT code, r²SCAN+rVV10 single point with density of states (10 atoms, 8×8×8 k-mesh, 15×15×15 k-mesh for the density of states): 75 s on 16 vCPUs (Intel Xeon)."]}}